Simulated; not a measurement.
{"formula": "CoSb3", "space_group": "Im-3", "property": "sound speeds, the Debye temperature, and rough estimates of the thermal conductivity", "method": {"name": "Christoffel's equation for sound, starting from the crystal as relaxed in rev-vdW-DF2", "program": "VASP 6.6.1", "run_in": "rev-vdW-DF2", "by_quantity": ["Debye temperature, longitudinal speed of sound, transverse speed of sound: rev-vdW-DF2, from the elastic constants"], "in_general": "The elastic constants, from strained cells in the ground state's own method, give the speeds and the Debye temperature. Cahill's model gives the conductivity of a glass, and Slack's formula a rough one for the crystal, with no scattering calculated and the anharmonicity guessed from Poisson's ratio. In our test on 51 measured crystals, with r²SCAN's elastic constants, Slack's was typically off by a factor of 2.6, either way. The ground state's own program gives the stresses. Our own scripts fit the elastic constants to them, and apply the published formulas."}, "structure": {"cell": {"a": 9.079}, "sites": [["Co", "8c", 0.25, 0.25, 0.25], ["Sb", "24g", 0, 0.1592, 0.3332]], "relaxed_in": "rev-vdW-DF2", "starting_structure": "a measured one from the Crystallography Open Database"}, "values": {"longitudinal_sound_speed_of_a_polycrystal_in_km/s": 4.71, "shear_sound_speed_of_a_polycrystal_in_km/s": 2.8, "Debye_mean_of_the_sound_speeds_in_km/s": 3.09, "highest_sound_speed_in_any_direction_in_km/s": 5.0, "lowest_sound_speed_in_any_direction_in_km/s": 2.58, "acoustic_impedance_of_a_polycrystal_in_MRayl": 35.4, "Debye_temperature_from_the_elastic_constants_in_K": 322, "least_lattice_thermal_conductivity_at_300_K_by_Cahill's_model_in_W/(m_K)": 0.65, "lattice_thermal_conductivity_at_300_K_by_Slack's_formula_in_W/(m_K)": 8.9}, "notes_on_the_results": {"notes": ["Sound, from the elastic constants by VASP's rev-vdW-DF2: in a polycrystal 4.71 km/s lengthwise and 2.80 in shear, from a bulk modulus of 88.0 GPa, a shear modulus of 59.1 GPa and a density of 7.53 g/cm³. Its acoustic impedance is 35.4 MRayl.", "The three waves' speeds in km/s are 5.00, 2.58 and 2.58 along a. Over all directions they range from 2.58 to 5.00.", "Debye temperature: 322 K, from a mean speed of 3.09 km/s, which is over the single crystal's directions and weights the slowest waves most.", "Cahill's model gives 0.65 W/(m K) at 300 K for the conductivity that its lattice would have as a glass, which is roughly the least that it could have.", "Slack's formula gives 8.9 W/(m K) at 300 K, for 16 atoms in the primitive cell and a Grüneisen parameter of 1.39, which is only guessed from Poisson's ratio, 0.23. No scattering of phonons was calculated."]}, "run_times": {"this_calculation": ["The learned potential PET-OMat, finite-difference Hessian to precondition DFT's relaxation, 2 runs (16 atoms): 10 s each on 4 vCPUs (AMD EPYC).", "VASP, rev-vdW-DF2 relaxation in a fixed cell for the elastic constants, 2 runs (16 atoms, 8×8×8 k-mesh): 50 min (3 steps) and 2.4 h (7 steps) on 32 vCPUs (AMD EPYC).", "Together these used 102 vCPU-hours."]}}